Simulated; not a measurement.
{"reaction": "[Sr(C₆H₅O₂)(H₂O)₇]⁺ ⇌ [Sr(C₆H₄O₂)(H₂O)₆] + H₂O + H⁺", "what": "Loss of a proton from Sr(II) with 1 × catecholate, at a net charge of +1", "ligand": {"name": "catecholate", "as_a_neutral_molecule": "C₆H₆O₂", "SMILES_without_its_movable_protons,_and_with_its_donors_numbered": "[O-:1]c1ccccc1[O-:2]"}, "about": "An equilibrium in water at 25 °C and infinite dilution, of the sort that decides what wet etches, cleans and polishes dissolve and keep in solution. A complex here has one central atom, and is given in its lowest form found, with whatever number of bound waters that has. Ions and ligands are crossed to fill series, so many of these species would really precipitate, polymerise or react further, or form too slowly to be seen, and none of that is considered.", "series": ["Loss of a proton from M(II) with 1 × catecholate, at a net charge of +1", "Loss of a proton from Sr(II) with 1 × L, at a net charge of +1", "Loss of a proton from Sr(II) with n × catecholate, at a net charge of +3 − 2n", "Loss of a proton from Sr(II) with 1 × catecholate, at a net charge of q"], "method": {"solvent": "There are two models of the water, both inside a continuum. The fuller one gives each solute 12 explicit outer waters, beyond any that are bound to its centre. The other has no outer waters. The continuum has no hydrogen bonds, and hydrates small or highly charged ions too weakly, so without outer waters a reaction that neutralises charge is often too favourable by many powers of ten.", "structures": "The learned potential OrbMol-v2, with a cheap continuum and corrections from DFT, searched the number of bound waters, the donors, the protons' places, the shape and the conformation. The lowest forms were then relaxed in B3LYP-D4 by PySCF, in C-PCM water with SMD's radii, with def2-SVP on H to F, def2-TZVP on heavier atoms (less the main groups' f functions), and diffuse functions on N, chalcogens and halogens. They were ranked by their free energy in ωB97M-V, the main method, less 8 kJ/mol for each bound water, which is our estimate of its gain from outer waters. The lowest was given outer waters, as were any close second and any likely form with one or two more bound waters, which may last only among outer ones. The lowest of those was then taken, by that method and the potential's vibrations, or by DFT's own where those were in doubt. It's used in every method. The model with no outer waters uses the form from which that cluster was begun, which needn't be its own lowest. Except under its clusters, a species is described below as it is with no outer waters.", "outer_waters": "The learned potential searched about 250 arrangements of the outer waters on that form, and B3LYP-D4 relaxed the whole of the likeliest cluster in which the solute keeps its protons and ligands. Its vibrations are from one-sided differences of DFT's forces, less the potential's estimate of their anharmonic error. A solute X has the chemical potential of X(H₂O)₁₂, less that of (H₂O)₁₂ at a twelfth of the liquid's concentration. One minimum so stands for the liquid's many arrangements. Bound waters may come off as it relaxes, which leaves more than 12 outer ones, and those further ones are subtracted at water's own chemical potential. The solute's conformation isn't searched again among the waters, so it may keep an inner hydrogen bond that they would really open. A free ligand, or an ion with only water's ligands, usually has the mean of two or three independent searches. Any CCSD(T) value with outer waters is ωB97M-V's, plus what CCSD(T) changes in the reaction without them, in which each proton is for this counted as H₃O⁺ less H₂O. There is none if a species has another form among the waters.", "free_energies": "All methods share the terms for nuclear motion: a rigid rotor with B3LYP-D4's unscaled harmonic vibrations, from differences of its forces, with Grimme's free-rotor entropy for modes under about 100 cm⁻¹. Small imaginary wavenumbers, which waters' nearly free turns often give, count as real. The terms include the spin's multiplicity and the symmetry number, which for a complex and its clusters is that of its donors on the nearest ideal polyhedron, halved if it's chiral and its ligand isn't. A linear complex has the whole molecule's, if that is larger. Other forms, conformers and orbital degeneracy aren't counted. Solutes are at 1 mol/L, and water is the pure liquid.", "energies": "Final energies are single points by PySCF, in the def2-TZVPD basis with density fitting, in SMD's continuum of water at 25 °C, with SMD18's radii for Br and I and at least 2 Å for each metal. Elements past Kr have def2's scalar-relativistic core potentials, and there is no other relativity, no spin–orbit coupling and no counterpoise correction. The second continuum is C-PCM, with 1.2 times the van der Waals radii (1.32 Å for H, and at least 2.4 Å for metals) and no surface tensions. The values in a vacuum are on the same structures. There most ions with two or more negative charges don't bind their last electrons, which only the basis holds in.", "water": "With outer waters, a water molecule's chemical potential is the step from (H₂O)₁₂ to (H₂O)₁₃, by the means of about 16 searches of each. Without them, it's that of one molecule in the continuum, at 55.34 mol/L.", "protons": "With outer waters, the proton's chemical potential is calculated, as the step from (H₂O)₁₂ to H⁺(H₂O)₁₂. Without them it isn't calculated: its hydration free energy is −1112.5 kJ/mol, which Tissandier and colleagues derived from measurements (as given by Kelly, Cramer and Truhlar, J. Phys. Chem. B 111, 408).", "properties": "Charges, spins and Wiberg's bond orders are of ωB97M-V's orbitals in SMD, in intrinsic atomic orbitals that are built on the free atoms' Hartree–Fock orbitals. The frontier levels are that calculation's too, where the lowest empty one is often a diffuse state, and the dipole is about the centre of mass.", "tests": "Of 464 species that were searched again with twice the starts, 13 came out over 14 kJ/mol lower with outer waters, which is 2.5 powers of ten in a constant, and 13 as much higher. The largest fall was 25 kJ/mol. Of 925 searches of outer waters on ions that had several, 1 ended over 25 kJ/mol above their middle one, or the lower of two. Such a stray is left out, but wouldn't be noticed in a complex with a ligand, which nearly always has only one. In 189 reactions with no outer waters, ωB97M-V/def2-QZVPPD was 2.9 kJ/mol from the main method on average (4.2% of their free energies' mean size). In 189 reactions with no outer waters, ωB97M-V by Psi4 was 0.9 kJ/mol from the main method on average (1.3% of their free energies' mean size).", "runs": "The runs below include those on rival forms, whose warnings needn't apply to the forms that are used."}, "results": [{"model": "with 12 outer waters", "equation": "[Sr(C₆H₅O₂)(H₂O)₇]⁺ ⇌ [Sr(C₆H₄O₂)(H₂O)₆] + H₂O + H⁺", "known_error": "Against 183 pKa values of complexes and oxoacids that were measured, or follow from measured constants, ωB97M-V's values with 12 outer waters were 1.6 powers of ten off on average (26% of their mean size), with a mean error of −0.3. The other methods' average misses were: PBE0-D3(BJ) 2.2, r²SCAN-D4 2.6, CCSD(T) 2.1 (on 81). Between like-charged cases that differ only in the ion or the ligand, the 1548 changes were off by 55% of their measured mean size, and 90% of the 1221 of a power of ten or more had the right sign. Within one oxidation state, the 563 changes were off by 80% of their measured mean size, and 85% of the 362 of a power of ten or more had the right sign. The check of ωB97M-V, whose marks were 2 powers of ten, 50% and 85%, was missed. For the 50 with this case's charges, the mean error was −0.1, with a standard deviation of 2.5. For the 4 with this ion, the mean error was +0.3. Too few have this ligand to give an error for those.", "scatter": "Independent searches of one solute's outer waters scatter by about 6 kJ/mol, which here is a standard deviation of about 1.4 in the value.", "pKa": {"ωB97M-V": 7.2, "PBE0-D3(BJ)": 5.8, "r²SCAN-D4": 4.3}, "agreement": "The 3 methods agree in sign, and span 2.9, or 40% of ωB97M-V's value. They share the structures and the model of the water, whose errors aren't in that spread."}, {"model": "with no outer waters", "equation": "[Sr(C₆H₅O₂)(H₂O)₇]⁺ ⇌ [Sr(C₆H₄O₂)(H₂O)₆] + H₂O + H⁺", "known_error": "Against 184 pKa values of complexes and oxoacids that were measured, or follow from measured constants, ωB97M-V's values with no outer waters were 3.7 powers of ten off on average (61% of their mean size), with a mean error of −1.6. The other methods' average misses were: PBE0-D3(BJ) 3.7, r²SCAN-D4 3.6, LC-ωPBE-D3(BJ) 3.8, CCSD(T) 4.3 (on 98). Between like-charged cases that differ only in the ion or the ligand, the 1583 changes were off by 91% of their measured mean size, and 87% of the 1256 of a power of ten or more had the right sign. Within one oxidation state, the 564 changes were off by 118% of their measured mean size, and 85% of the 363 of a power of ten or more had the right sign. The check of ωB97M-V, whose marks were 2 powers of ten, 50% and 85%, was missed. For the 50 with this case's charges, the mean error was −2.6, with a standard deviation of 3.1. For the 4 with this ion, the mean error was −0.3. Too few have this ligand to give an error for those.", "pKa": {"ωB97M-V": 10.5, "PBE0-D3(BJ)": 12.0, "r²SCAN-D4": 10.7, "LC-ωPBE-D3(BJ)": 12.7}, "agreement": "The 4 methods agree in sign, and span 2.2, or 21% of ωB97M-V's value. They share the structures and the model of the water, whose errors aren't in that spread.", "in_another_continuum": {"ωB97M-V in C-PCM": 9.3}}], "free_energy's_parts_kJ_per_mol": {"ωB97M-V energy in a vacuum": 1159.4, "ωB97M-V SMD solvation": 94.3, "the protons' cited hydration": -1112.5, "B3LYP-D4 nuclear motion, with spin and symmetry": -81.3, "total with no outer waters": 59.9, "ωB97M-V change to the model with outer waters": -18.7, "total with 12 outer waters": 41.2}, "species": [{"species": "[Sr(C₆H₅O₂)(H₂O)₇]⁺", "spin": "singlet", "coordination_number": 8, "shape": "square antiprismatic", "bonds_to_the_centre": [{"donor": "phenolic O of C₆H₅O₂", "B3LYP-D4_lengths_Å": [2.543], "ωB97M-V_bond_orders": [0.06]}, {"donor": "H₂O", "B3LYP-D4_lengths_Å": [2.616, 2.628, 2.635, 2.639, 2.642, 2.655, 2.703], "ωB97M-V_bond_orders": [0.05, 0.05, 0.05, 0.05, 0.05, 0.05, 0.04]}], "ωB97M-V_charges_e": {"Sr": 1.79, "C₆H₅O₂": -0.86, "H₂O, on average": 0.01}, "the_ligands'_movable_protons_are_on": {"phenolic O": 1}, "most_positive_proton": {"on": "O", "ωB97M-V_charge_e": 0.423, "B3LYP-D4_bond_length_Å": 0.97}, "ωB97M-V_levels_eV": {"highest filled": -7.674, "lowest empty": 0.37}, "ωB97M-V_dipole_D": 17.09, "ωB97M-V_SMD_solvation_energy_kJ_per_mol": -362.0, "B3LYP-D4_zero_point_energy_kJ_per_mol": 691.0, "symmetry_number": 1, "searched": {"relaxations by the learned potential": 176, "constitutions ranked by DFT": 21, "forms that DFT began to relax": 9}, "other_forms": [{"form": "[Sr(C₆H₅O₂)(H₂O)₆]⁺", "spin": "singlet", "shape": "dodecahedral", "donors": {"phenolic O of C₆H₅O₂": 1, "phenolic OH of C₆H₅O₂": 1, "H₂O": 6}, "the_ligands'_movable_protons_are_on": {"phenolic O, bound to the centre": 1}, "free_energy_above_it_with_no_outer_waters_kJ_per_mol": {"ωB97M-V": -5.4, "PBE0-D3(BJ)": -4.9, "r²SCAN-D4": -3.6, "LC-ωPBE-D3(BJ)": -8.0}}, {"form": "[Sr(C₆H₅O₂)(H₂O)₅]⁺", "spin": "singlet", "shape": "pentagonal bipyramidal", "donors": {"phenolic O of C₆H₅O₂": 1, "phenolic OH of C₆H₅O₂": 1, "H₂O": 5}, "the_ligands'_movable_protons_are_on": {"phenolic O, bound to the centre": 1}, "free_energy_above_it_with_no_outer_waters_kJ_per_mol": {"ωB97M-V": -2.5, "PBE0-D3(BJ)": -3.5, "r²SCAN-D4": 2.6, "LC-ωPBE-D3(BJ)": -8.7}}], "B3LYP-D4_harmonic_wavenumbers_cm⁻¹": "60i 24 35 40 50 62 65 68 78 80 84 87 97 102 113 117 118 129 140 152 162 167 173 180 186 192 203 204 210 222 226 233 242 245 278 288 289 316 322 351 358 377 401 412 415 450 464 481 482 576 586 596 653 708 761 770 790 872 878 951 993 1044 1101 1143 1176 1226 1284 1315 1389 1486 1518 1575 1576 1578 1580 1583 1584 1605 1612 1651 3168 3178 3183 3196 3517 3630 3665 3674 3768 3769 3770 3770 3818 3821 3822 3846 3846 3847 3847", "B3LYP-D4_atoms_Å": "Sr 0.000 0.000 0.000; O 2.988 -1.372 -2.526; C 3.759 -0.726 -1.585; C 5.004 -1.228 -1.228; C 5.765 -0.571 -0.246; C 5.262 0.586 0.354; C 4.004 1.091 -0.012; C 3.211 0.446 -0.987; O 1.997 0.837 -1.333; H 5.374 -2.134 -1.715; H 6.743 -0.966 0.038; H 5.849 1.108 1.115; H 3.612 1.997 0.458; O -2.046 1.650 0.017; O -0.352 0.727 -2.579; O -1.100 -0.750 2.252; O 1.966 -0.758 1.615; O 0.788 -2.347 -0.900; O 0.626 2.082 1.501; O -2.115 -1.451 -0.622; H 2.253 -0.763 -2.733; H -2.134 2.329 0.704; H -2.300 2.095 -0.806; H -0.547 0.073 -3.267; H 0.627 0.810 -2.563; H -0.870 -0.336 3.098; H -2.054 -0.913 2.304; H 1.875 -0.609 2.569; H 2.813 -0.339 1.377; H 0.164 -2.920 -1.370; H 1.577 -2.304 -1.475; H 1.572 2.273 1.600; H 0.218 2.941 1.315; H -2.094 -2.045 -1.388; H -2.984 -1.022 -0.665", "forms_compared_with_outer_waters": {"about": "Each is from its own search, and as DFT left it. Their free energies are by ωB97M-V and the learned potential's vibrations, and are unsure by about 10 kJ/mol. ", "forms": [{"form": "[Sr(C₆H₅O₂)(H₂O)₇]⁺", "spin": "singlet", "shape": "square antiprismatic", "donors": {"phenolic O of C₆H₅O₂": 1, "H₂O": 7}, "the_ligands'_movable_protons_are_on": {"phenolic O": 1}, "free_energy_kJ_per_mol": 0}, {"form": "[Sr(C₆H₅O₂)(H₂O)₆]⁺", "spin": "singlet", "shape": "dodecahedral", "donors": {"phenolic O of C₆H₅O₂": 1, "phenolic OH of C₆H₅O₂": 1, "H₂O": 6}, "the_ligands'_movable_protons_are_on": {"phenolic O, bound to the centre": 1}, "free_energy_kJ_per_mol": 4}]}, "its_clusters_with_outer_waters": [{"hydrogen_bonds_given_to_the_outer_waters": 12, "hydrogen_bonds_taken_from_them": 8, "ωB97M-V_charge_on_them_e": 0.14, "B3LYP-D4_bonds_to_the_centre_Å": {"phenolic O of C₆H₅O₂": [2.591], "H₂O": [2.623, 2.633, 2.668, 2.678, 2.708, 2.721, 2.723]}, "ωB97M-V_chemical_potential_less_that_with_no_outer_waters_kJ_per_mol": -7.2}], "the_first_cluster's_B3LYP-D4_atoms_Å": "Sr 0.000 0.000 0.000; O 3.254 -1.983 -1.961; C 3.841 -1.306 -0.911; C 4.884 -1.931 -0.227; C 5.486 -1.320 0.880; C 5.038 -0.062 1.293; C 3.990 0.569 0.612; C 3.350 -0.036 -0.491; O 2.295 0.527 -1.083; H 5.219 -2.911 -0.576; H 6.300 -1.824 1.406; H 5.500 0.435 2.151; H 3.625 1.545 0.941; O -1.935 1.852 -0.481; O -0.450 0.294 -2.624; O -1.288 0.296 2.381; O 1.545 -1.018 1.923; O 0.639 -2.357 -0.986; O 0.769 2.321 1.163; O -2.200 -1.407 0.235; H 2.933 -1.358 -2.655; H -2.068 2.389 0.332; H -1.594 2.466 -1.166; H -1.225 -0.193 -2.990; H 0.330 0.046 -3.166; H -0.730 0.142 3.177; H -1.924 -0.436 2.331; H 1.310 -0.708 2.830; H 2.476 -0.766 1.797; H -0.018 -2.739 -1.624; H 1.507 -2.343 -1.441; H 1.182 2.826 0.419; H -0.032 2.815 1.425; H -2.330 -2.375 0.109; H -2.958 -0.980 -0.215; O 1.253 -3.723 1.308; H 1.009 -3.404 0.407; H 1.405 -2.868 1.765; O -1.002 -5.076 1.936; H -0.164 -4.559 1.796; H -1.349 -4.775 2.789; O -2.709 -1.091 -3.318; H -3.140 -0.988 -4.180; H -3.293 -0.642 -2.659; O 2.104 -0.095 -3.563; H 2.209 0.306 -2.637; H 2.577 0.486 -4.178; O -3.922 0.193 -1.252; H -3.308 0.929 -0.994; H -4.824 0.518 -1.118; O 0.685 0.093 4.266; H 1.213 0.931 4.183; H 0.809 -0.236 5.168; O -1.340 -3.408 -2.521; H -1.815 -3.759 -1.736; H -1.875 -2.640 -2.820; O 1.940 3.186 -1.139; H 1.148 3.248 -1.714; H 2.182 2.219 -1.168; O -0.517 3.005 -2.563; H -0.837 3.458 -3.357; H -0.499 2.040 -2.782; O -2.514 -4.138 -0.106; H -3.415 -4.487 -0.031; H -2.002 -4.535 0.649; O 2.102 2.274 3.561; H 1.912 3.119 3.997; H 1.682 2.345 2.668; O -1.870 2.922 2.038; H -1.827 1.991 2.363; H -2.495 3.393 2.608"}, {"species": "[Sr(C₆H₄O₂)(H₂O)₆]", "spin": "singlet", "coordination_number": 8, "shape": "distorted dodecahedral", "bonds_to_the_centre": [{"donor": "phenolic O of C₆H₄O₂", "B3LYP-D4_lengths_Å": [2.494, 2.645], "ωB97M-V_bond_orders": [0.06, 0.04]}, {"donor": "H₂O", "B3LYP-D4_lengths_Å": [2.577, 2.607, 2.63, 2.682, 2.717, 2.718], "ωB97M-V_bond_orders": [0.06, 0.05, 0.05, 0.04, 0.04, 0.04]}], "ωB97M-V_charges_e": {"Sr": 1.8, "C₆H₄O₂": -1.65, "H₂O, on average": -0.02}, "most_positive_proton": {"on": "O", "ωB97M-V_charge_e": 0.427, "B3LYP-D4_bond_length_Å": 0.97}, "ωB97M-V_levels_eV": {"highest filled": -7.061, "lowest empty": 0.414}, "ωB97M-V_dipole_D": 22.47, "ωB97M-V_SMD_solvation_energy_kJ_per_mol": -236.9, "B3LYP-D4_zero_point_energy_kJ_per_mol": 594.0, "symmetry_number": 0.5, "searched": {"relaxations by the learned potential": 528, "constitutions ranked by DFT": 82, "forms that DFT began to relax": 13}, "other_forms": [{"form": "[Sr(C₆H₄O₂)(H₂O)₇]", "spin": "singlet", "shape": "capped square antiprismatic", "donors": {"phenolic O of C₆H₄O₂": 2, "H₂O": 7}, "free_energy_above_it_with_no_outer_waters_kJ_per_mol": {"ωB97M-V": 3.7, "PBE0-D3(BJ)": 5.3, "r²SCAN-D4": 0.9, "LC-ωPBE-D3(BJ)": 7.1}}, {"form": "[Sr(C₆H₅O₂)(OH)(H₂O)₆]", "spin": "singlet", "shape": "capped square antiprismatic", "donors": {"phenolic O of C₆H₅O₂": 1, "phenolic OH of C₆H₅O₂": 1, "H₂O": 6, "OH": 1}, "the_ligands'_movable_protons_are_on": {"phenolic O, bound to the centre": 1}, "free_energy_above_it_with_no_outer_waters_kJ_per_mol": {"ωB97M-V": 28.8, "PBE0-D3(BJ)": 29.6, "r²SCAN-D4": 24.7, "LC-ωPBE-D3(BJ)": 31.7}}], "B3LYP-D4_harmonic_wavenumbers_cm⁻¹": "30i 25i 27 32 39 47 50 64 70 74 76 88 96 112 119 133 138 142 148 159 170 199 217 221 233 240 262 274 277 289 319 322 329 330 368 386 454 461 484 506 512 582 589 604 753 766 786 838 860 873 890 907 934 972 1047 1105 1139 1225 1279 1293 1335 1461 1507 1565 1574 1576 1576 1583 1586 1601 1618 3115 3141 3148 3153 3165 3173 3180 3762 3767 3771 3819 3821 3821 3837 3847 3850", "B3LYP-D4_atoms_Å": "Sr 0.000 0.000 0.000; O -1.809 0.409 1.667; C -2.990 0.896 1.286; C -3.979 1.284 2.210; C -5.222 1.790 1.797; C -5.501 1.919 0.435; C -4.530 1.540 -0.508; C -3.279 1.033 -0.119; O -2.346 0.674 -1.019; H -3.755 1.178 3.276; H -5.966 2.081 2.546; H -6.465 2.311 0.098; H -4.734 1.636 -1.579; O 0.456 1.533 2.198; O -1.772 -1.879 -0.842; O 2.561 0.484 -0.062; O 0.882 -2.115 1.179; O -0.381 2.398 -1.139; O 0.705 -0.424 -2.498; H -0.501 1.252 2.276; H 0.900 1.193 2.989; H -1.629 -2.323 -1.691; H -2.197 -1.000 -1.062; H 3.175 0.129 -0.723; H 3.111 0.694 0.709; H 0.323 -2.821 1.540; H 1.711 -2.165 1.679; H -1.255 1.934 -1.286; H -0.035 2.605 -2.020; H 0.130 -0.073 -3.195; H 0.936 -1.317 -2.799", "its_clusters_with_outer_waters": [{"hydrogen_bonds_given_to_the_outer_waters": 10, "hydrogen_bonds_taken_from_them": 8, "ωB97M-V_charge_on_them_e": -0.08, "B3LYP-D4_bonds_to_the_centre_Å": {"phenolic O of C₆H₄O₂": [2.532, 2.593], "H₂O": [2.65, 2.66, 2.66, 2.676, 2.747, 2.768]}, "ωB97M-V_chemical_potential_less_that_with_no_outer_waters_kJ_per_mol": -41.9}], "the_first_cluster's_B3LYP-D4_atoms_Å": "Sr 0.000 0.000 0.000; O -2.127 0.253 1.351; C -3.167 0.806 0.714; C -4.227 1.427 1.397; C -5.309 1.998 0.706; C -5.346 1.947 -0.689; C -4.299 1.325 -1.389; C -3.205 0.754 -0.718; O -2.194 0.158 -1.373; H -4.191 1.458 2.490; H -6.118 2.477 1.265; H -6.183 2.386 -1.238; H -4.320 1.273 -2.482; O 0.832 1.509 2.026; O 0.327 -2.505 -0.800; O 2.672 0.115 -0.083; O 0.357 -1.711 2.119; O -0.142 2.516 -0.852; O 0.813 0.065 -2.645; H 0.167 1.446 2.752; H 1.682 1.196 2.396; H 0.320 -2.639 -1.776; H -0.399 -3.049 -0.421; H 3.019 0.681 -0.809; H 3.091 0.399 0.757; H -0.055 -2.547 1.850; H 1.300 -1.945 2.300; H -0.503 2.519 -1.763; H 0.649 3.074 -0.883; H 0.133 0.610 -3.101; H 0.762 -0.825 -3.062; O -3.017 -2.331 -1.792; H -2.641 -2.859 -1.056; H -2.678 -1.400 -1.640; O -2.076 -3.060 -4.197; H -2.461 -2.799 -3.313; H -2.470 -2.447 -4.837; O -1.299 1.670 -3.251; H -1.910 1.872 -3.973; H -1.782 1.052 -2.602; O 3.121 1.478 -2.418; H 2.315 0.953 -2.656; H 3.827 1.141 -2.988; O 3.007 -2.281 2.480; H 3.133 -2.547 1.529; H 3.307 -3.024 3.024; O 0.474 -2.526 -3.541; H 1.097 -3.097 -4.013; H -0.433 -2.738 -3.893; O -1.839 -3.641 0.448; H -1.984 -4.576 0.657; H -2.227 -3.121 1.207; O -0.998 -1.506 4.505; H -0.561 -1.972 5.233; H -0.393 -1.591 3.728; O 3.364 0.434 2.588; H 3.363 -0.546 2.698; H 4.163 0.760 3.026; O -2.880 -2.066 2.362; H -2.401 -2.104 3.211; H -2.604 -1.177 1.980; O -1.358 1.202 3.682; H -1.226 0.380 4.194; H -1.743 0.869 2.814; O 3.047 -2.611 -0.199; H 2.096 -2.789 -0.377; H 3.078 -1.628 -0.268"}], "run_times": ["a search by a learned potential (OrbMol-v2, with a cheap continuum), with single points and forces by B3LYP-D4 in C-PCM water in PySCF, 3 runs (37 to 38 atoms): 1,637 to 2,241 s each on 8 vCPUs (AMD EPYC, Intel Xeon).", "relaxation of the likeliest forms by B3LYP-D4 in C-PCM water, in PySCF, 4 runs (34 to 38 atoms): 260 to 3,010 s each on 16 vCPUs (AMD EPYC, Intel Xeon).", "a search by a learned potential (OrbMol-v2, with a cheap continuum), with single points by B3LYP-D4 in C-PCM water in PySCF, 2 runs (3 to 37 atoms): 18 to 2,478 s each on 8 vCPUs (AMD EPYC).", "relaxation of the likeliest forms by B3LYP-D4 in C-PCM water, in PySCF (3 atoms): 17 s on 4 vCPUs (AMD EPYC).", "vibrations by B3LYP-D4 in C-PCM water, in PySCF (3 atoms): 5 s on 4 vCPUs (AMD EPYC).", "def2-TZVPD single points in PySCF, in four functionals in SMD water, and in ωB97M-V also in C-PCM and a vacuum (3 atoms): 11 s on 4 vCPUs (AMD EPYC).", "def2-TZVPD single points in PySCF, in four functionals in SMD water, and in ωB97M-V also in C-PCM and a vacuum, 9 runs (28 to 38 atoms): 752 to 2,220 s each on 8 vCPUs (AMD EPYC, Intel Xeon).", "vibrations by B3LYP-D4 in C-PCM water, in PySCF, 3 runs (29 to 32 atoms): 1,245 to 1,614 s each on 16 vCPUs (AMD EPYC, Intel Xeon).", "vibrations by B3LYP-D4 in C-PCM water, in PySCF, 3 runs (34 to 35 atoms): 954 to 1,116 s each on 32 vCPUs (AMD EPYC).", "a search of outer waters by a learned potential (OrbMol-v2, with a cheap continuum), 4 runs (67 to 71 atoms): 1,144 to 1,986 s each on 32 vCPUs (AMD EPYC, Intel Xeon).", "relaxation with outer waters by B3LYP-D4 in C-PCM water, in PySCF, 4 runs (67 to 71 atoms): 1,079 to 1,571 s each on 32 vCPUs (AMD EPYC).", "def2-TZVPD single points in PySCF, in three functionals in SMD water (71 atoms): 1,588 s on 60 vCPUs (Intel Xeon).", "def2-TZVPD single points in PySCF, in three functionals in SMD water, 3 runs (67 to 70 atoms): 1,316 to 2,161 s each on 32 vCPUs (AMD EPYC, Intel Xeon).", "vibrations with outer waters by B3LYP-D4 in C-PCM water, in PySCF, 9 runs (67 to 71 atoms): 2,561 to 7,997 s each on 32 vCPUs (AMD EPYC, Intel Xeon)."]}